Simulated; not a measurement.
{"formula": "Na2Cu(OH)4", "space_group": "Pna2_1", "property": "orbital make-up of the electronic states", "method": {"name": "r²SCAN+U (U = 3 eV on Cu), with Löwdin's projections of the states", "program": "our DFT code", "known_error": "In our tests on eleven compounds of Cr to Ni, VASP's U, which acts on other orbitals than our DFT code's, gave the d states 1 to 9 points more of the valence edge, in one made the lowest empty state another band's, and moved the d states' centre up by up to 0.4 eV and the anion's p down by up to 0.6 in the five where those were compared, while another choice of orbitals often changes a share by 10 to 60% of itself."}, "notes": ["Our DFT code projects the states on free atoms' orbitals, made orthogonal by Löwdin's method, and our own script averages over energy, so counts and shares are approximate.", "A shell's centre is the mean energy of the middle 80% of its filled states, over all its element's atoms, and its marks are the means around their 10% and 90% points. Its count includes its share of the bonds, so a formally empty shell has one too.", "What a shell has below the lowest energy that is counted, as in the 2s bands of N, O and F, is left out, so its count can be short.", "Energies are from the valence-band top, and states are counted down to −12 eV. A shell may have gaps between its marks, so its centre is a mean and needn't be a level. Weight in a distant band can pull a mark far out, and the centre too.", "The U lowers the filled states of the shell that it acts on and raises the empty ones, so these figures depend on its size.", "The shares of the highest filled and the lowest empty state are means over any states that are degenerate with them. Those within 0.3 eV can differ, since a flatter band nearby can outweigh that state.", "The rest of the states lies in shells that aren't named, such as most elements' outer s, or in no orbital, as between the atoms. Most metals' empty p shells aren't projected on, so their neighbours' counts and shares take in part of that weight.", "The remaining notes are on the crystal's structure and ground state.", "In our tests on ten oxides and oxychlorides of divalent Cu, the gap in r²SCAN with a U missed measured ones by 0.4 eV on average, and was from 1.0 too narrow to 0.4 too wide.", "r²SCAN+U can choose the wrong magnetic order, or give one to a crystal that really has none."], "caution": "The crystal's structure or ground state is in some doubt; see the notes after the results.", "structure": {"cell": {"a": 6.665, "b": 6.634, "c": 8.945}, "sites": [["Na", "4a", -0.002, 0.2102, 0], ["Na", "4a", 0.2434, 0.4946, 0.2499], ["Cu", "4a", 0.2328, 0.4932, 0.7499], ["O", "4a", 0.0321, 0.2803, 0.754], ["O", "4a", 0.0524, 0.1934, 0.2491], ["O", "4a", 0.2076, 0.5152, 0.9715], ["O", "4a", 0.2376, 0.4827, 0.5278], ["H", "4a", 0.0017, 0.2416, 0.6527], ["H", "4a", 0.0123, 0.2075, 0.3519], ["H", "4a", 0.0971, 0.4567, 0.506], ["H", "4a", 0.2685, 0.1574, 0.4896]], "relaxed_in": "r²SCAN+U (U = 3 eV on Cu)", "starting_structure": "a measured one from the Crystallography Open Database"}, "values": {"filled_shells": {"Cu 3d": {"electrons_per_atom": 9.2, "centre_eV": -3.29, "lower_mark_eV": -5.3, "upper_mark_eV": -1.4}, "O 2p": {"electrons_per_atom": 5.1, "centre_eV": -3.14, "lower_mark_eV": -6.3, "upper_mark_eV": -1.2}, "H 1s": {"electrons_per_atom": 0.3, "centre_eV": -5.93, "lower_mark_eV": -7.0, "upper_mark_eV": -4.0}}, "shares_within_0.3_eV_of_the_valence_band_top_percent": {"O 2p": 74, "Cu 3d": 22, "the rest": 3}, "shares_within_0.3_eV_of_the_conduction_band_bottom_percent": {"Cu 3d": 64, "O 2p": 30, "the rest": 5}, "shares_of_the_highest_filled_state_percent": {"O 2p": 74, "Cu 3d": 23, "the rest": 2}, "shares_of_the_lowest_empty_state_percent": {"Cu 3d": 65, "O 2p": 28, "H 1s": 1, "the rest": 7}, "other_spins_edge_below_the_valence_band_top_eV": 0.92, "other_spins_edge_above_the_conduction_band_bottom_eV": 0.91, "top_and_bottom_have_opposite_spins": true}, "ground_state": {"method": "r²SCAN+U", "program": "our DFT code", "energy_above_hull_meV_per_atom": 0, "magnetic_order": "ferromagnetic", "kind_of_order_is_decided_in_this_method": false}, "notes_on_the_results": {"notes": ["The remaining notes are on the crystal's structure and ground state.", "The magnetic order is undecided, since the lowest states are too close to rank with confidence.", "The gap depends on the order: in r²SCAN+U and on the same k-points, another state, with opposed spins and no net moment, has a gap that is 0.05 eV wider.", "The electrons with a U may settle in several states, and this is the lowest that a search found in this cell."]}, "run_times": {"this_property": ["Our DFT code, r²SCAN+U single point with density of states (44 atoms, 48 k-points, 567-point k-mesh for the density of states, spin-polarised): 4.2 min on 16 vCPUs (AMD EPYC)."]}}